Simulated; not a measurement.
{"formula": "HfTiSbAs", "space_group": "P-3m1", "property": "Mössbauer parameters", "of": {"nucleus": "121Sb"}, "method": {"name": "r²SCAN", "program": "dft", "known_error": "In our tests its isomer shifts missed 16 measured ones by 0.5 mm/s on average, and its quadrupole couplings missed 83 measured ones of various elements, three of them Sb's, by 10% in the median."}, "notes": ["The parameters are for atoms at rest. Velocities are for the γ ray of 37.13 keV. The coupling is eQVzz, for the ground level's tabulated quadrupole moment Q of −543 mb (Stone, IAEA, INDC(NDS)-0833, 2021).", "The isomer shift is against InSb, from the density at the nucleus by a straight line that is fitted to the measured shifts of 16 sites. In our tests that line put InSb itself at +0.47 mm/s, and not at zero. How well it ranks similar crystals hasn't been tested.", "Spin–orbit coupling is left out, which can move the gradients at and beside Hf and Sb. In our tests it moved some heavy elements' by next to nothing, and Bi's in Bi₂Se₃ by over half."], "structure": {"cell": {"a": 3.828, "c": 12.868}, "sites": [["Hf", "2d", "1/3", "2/3", 0.1137], ["Ti", "2d", "1/3", "2/3", 0.3994], ["Sb", "2d", "1/3", "2/3", 0.7383], ["As", "1a", 0, 0, 0], ["As", "1b", 0, 0, 0.5]], "relaxed_in": "r²SCAN", "starting_structure": "a calculated one from the Open Quantum Materials Database"}, "values": {"sites": {"Sb": {"isomer_shift_mm_per_s": 1.38, "quadrupole_coupling_mm_per_s": 1.66, "Vzz_1e21_V_per_m2": -3.79, "asymmetry": 0, "Vzz_axis": "along c"}}}, "ground_state": {"method": "r²SCAN", "program": "dft", "energy_above_hull_meV_per_atom": 4, "magnetic_order": "none"}, "notes_on_the_results": {"notes": ["By Löwdin's projections, Sb's valence shell holds 1.55 s and 3.75 p electrons, of which the p orbital along the axis of Vzz holds 1.29 electrons, and the two across it 1.23 each on average. These counts move charge from anions to cations, so they compare only between sites with like neighbours, and to about 0.03 electron. In our tests an imbalance of under 0.2 electron followed the gradient poorly. In a few test crystals an s electron was worth about −19 mm/s of shift, and a p electron +1."]}, "run_times": {"this_property": ["r²SCAN single point with electric field gradients, 2 runs (8 atoms): 7 s (1,445 k-points) and 18 s (3,087 k-points) on 16 vCPUs (AMD EPYC).", "r²SCAN single point (8 atoms, 676 k-points): 58 s on 4 vCPUs (Intel Xeon).", "Together these used 11 vCPU-minutes."]}}